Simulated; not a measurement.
{"formula": "MgAg2In", "space_group": "P4/mmm", "property": "electric field gradients and quadrupole couplings", "method": {"name": "r²SCAN", "program": "dft", "known_error": "In our tests on 74 crystals, 83 quadrupole couplings of various elements lay typically 10% from the measured ones, and within 25% four times in five, though small ones can be far off."}, "notes": ["The gradients are for atoms at rest. Vzz is the tensor's principal value of largest size. A coupling is the size of eQVzz/h, for the isotope's tabulated quadrupole moment Q (Stone, IAEA, INDC(NDS)-0833, 2021).", "Spin–orbit coupling is left out, which can move the gradients at and beside In. In our tests it moved some heavy elements' by next to nothing, and Bi's in Bi₂Se₃ by over half."], "caution": "Some of these results are doubtful; see the notes after them.", "values": {"sites": {"Mg": {"Vzz_1e21_V_per_m2": 0.47, "asymmetry": 0.0, "isotope": "25Mg", "quadrupole_coupling_size_MHz": 2.26, "highest_NQR_line_MHz": 0.677}, "Ag": {"Vzz_1e21_V_per_m2": -2.84, "asymmetry": 0.0}, "In": {"Vzz_1e21_V_per_m2": -6.96, "asymmetry": 0.0, "Vzz_axis": "along c (towards a neighbouring Mg)", "isotope": "115In", "quadrupole_coupling_size_MHz": 130, "highest_NQR_line_MHz": 21.7}}}, "structure": {"cell": {"a": 3.428, "c": 6.472}, "sites": [["Mg", "1a", 0, 0, 0], ["Ag", "2h", 0.5, 0.5, 0.233], ["In", "1b", 0, 0, 0.5]], "relaxed_in": "r²SCAN", "starting_structure": "a calculated one from the Alexandria database"}, "ground_state": {"method": "r²SCAN", "program": "dft", "energy_above_hull_meV_per_atom": 30, "magnetic_order": "none"}, "notes_on_the_results": {"notes": ["By Löwdin's projections, In's p orbital along the axis of Vzz holds 1.09 electrons, and the two across it 0.80 each on average. These counts move charge from anions to cations, so they compare only between sites with like neighbours, and to about 0.03 electron. In our tests such counts followed large changes of a gradient, but not always those of about 10%.", "At Mg and Ag, a coarser mesh of k-points may change the gradient by up to a quarter, or by 0.04 × 10²¹ V/m² where it is small.", "The remaining notes are on the crystal's structure and ground state.", "The crystal's relaxation began in space group P2/m with 4 atoms in the primitive cell, and ended within 0.03 Å of the higher symmetry of space group P4/mmm.", "The crystal lies 30 meV per atom above another structure of this formula, one from the Materials Project in space group Fm-3m."]}, "run_times": {"this_property": ["r²SCAN single point with electric field gradients (4 atoms, 12,696 k-points): 13 s on 16 vCPUs (AMD EPYC).", "r²SCAN single point with electric field gradients (4 atoms, 5,202 k-points): 21 s on 4 vCPUs (Intel Xeon).", "r²SCAN single point (4 atoms, 2,744 k-points): 20 s on 4 vCPUs (AMD EPYC).", "Together these used 6.2 vCPU-minutes."]}}